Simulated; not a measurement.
{"formula": "CdUO4", "space_group": "R-3m", "property": "Bader charges", "method": {"name": "r²SCAN, with Bader's analysis of the density", "program": "our DFT code", "known_error": "In our tests on over 100 crystals, our DFT code's and VASP's mean charges of an element differed by 0.01 e in the median, and by about 0.3 e at most, in perchlorates, where our DFT code's match a calculation with all the electrons."}, "notes": ["A Bader charge is not an oxidation state: in a salt it's usually smaller, and in an alloy it also counts how the atoms share the space.", "Our own script averages the atoms' charges, and gives any maximum of the density on a bond between two like atoms of a non-metal or metalloid to those atoms.", "The values leave out spin–orbit coupling.", "The remaining notes are on the crystal's structure and ground state.", "A real form can lie above another if it is made at high pressure or temperature. DFT can also misrank two forms, as r²SCAN puts rutile above anatase, and hcp Co above bcc.", "Where empty 5f levels set the gap, that in r²SCAN can be far narrower than a hybrid functional's, and we haven't tested it against measurement.", "With spin–orbit coupling a gap in r²SCAN is usually too narrow, so it needn't be nearer the real one than the gap without."], "caution": "The crystal's structure or ground state is in some doubt; see the notes after the results.", "values": {"mean_charges_e": {"Cd": 1.44, "U": 3.0, "O": -1.11}, "mean_basin_volumes_Å3": {"Cd": 13.9, "U": 13.6, "O": 12.0}}, "structure": {"cell": {"a": 3.851, "c": 17.637}, "sites": [["Cd", "3a", 0, 0, 0], ["U", "3b", 0, 0, 0.5], ["O", "6c", 0, 0, 0.1378], ["O", "6c", 0, 0, 0.3872]], "relaxed_in": "r²SCAN", "starting_structure": "a measured one from the Crystallography Open Database"}, "ground_state": {"method": "r²SCAN", "program": "our DFT code", "energy_above_hull_meV_per_atom": 17, "magnetic_order": "none"}, "notes_on_the_results": {"notes": ["The remaining notes are on the crystal's structure and ground state.", "The crystal lies 17 meV per atom above another structure of this formula, a measured one (COD 1539975) in space group Cmmm."]}, "run_times": {"this_property": ["Our DFT code, r²SCAN single point with Bader charges (6 atoms, 500 k-points): 10 s on 4 vCPUs (AMD EPYC)."]}}